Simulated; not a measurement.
{"formula": "AgZn6In", "space_group": "Pmm2", "property": "Bader charges", "method": {"name": "r²SCAN, with Bader's analysis of the density", "program": "our DFT code", "known_error": "In our tests on over 100 crystals, our DFT code's and VASP's mean charges of an element differed by 0.01 e in the median, and by about 0.3 e at most, in perchlorates, where our DFT code's match a calculation with all the electrons."}, "notes": ["A Bader charge is not an oxidation state: in a salt it's usually smaller, and in an alloy it also counts how the atoms share the space.", "Our own script averages the atoms' charges, and gives any maximum of the density on a bond between two like atoms of a non-metal or metalloid to those atoms.", "Electrons between the atoms, as in an electride, count as an atom's unless the density has a maximum there."], "structure": {"cell": {"a": 4.82, "b": 5.548, "c": 4.762}, "sites": [["Ag", "1a", 0, 0, 0], ["Zn", "1b", 0, 0.5, 0.0308], ["Zn", "1c", 0.5, 0, 0.6751], ["Zn", "2g", 0, 0.2435, 0.502], ["Zn", "2h", 0.5, 0.2337, 0.1785], ["In", "1d", 0.5, 0.5, 0.679]], "relaxed_in": "r²SCAN", "starting_structure": "a calculated one from the Alexandria database"}, "values": {"mean_charges_e": {"Ag": -0.34, "Zn": 0.05, "In": 0.03}, "mean_basin_volumes_Å3": {"Ag": 18.4, "Zn": 14.9, "In": 19.7}}, "ground_state": {"method": "r²SCAN", "program": "our DFT code", "energy_above_hull_meV_per_atom": 83, "magnetic_order": "none"}, "run_times": {"this_property": ["Our DFT code, r²SCAN single point with Bader charges (8 atoms, 720 k-points): 35 s on 4 vCPUs (AMD EPYC)."]}}